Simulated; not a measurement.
{"formula": "Sc", "space_group": "P6_3/mmc", "property": "orbital make-up of the electronic states", "method": {"name": "r²SCAN, with Löwdin's projections of the states", "program": "our DFT code", "known_error": "In our tests on 61 crystals, our DFT code and VASP agreed within 0.05 eV on a centre and 1 point on a share nine times in ten, but another choice of orbitals often changes a share by 10 to 60% of itself, and typically moves a centre by 0.1 eV, or by 0.3 for an early metal's d and 0.7 for a metal's p."}, "notes": ["Our DFT code projects the states on free atoms' orbitals, made orthogonal by Löwdin's method, and our own script averages over energy, so counts and shares are approximate.", "A shell's centre is the mean energy of the middle 80% of its filled states, over all its element's atoms, and its marks are the means around their 10% and 90% points. Its count includes its share of the bonds, so a formally empty shell has one too.", "Energies are from the Fermi level, and states are counted down to −17 eV. A shell may have gaps between its marks, so its centre is a mean and needn't be a level. Weight in a distant band can pull a mark far out, and the centre too.", "Densities of states are of both spins, and are converged to about 5%, except beside narrow peaks and in dips. Those at the Fermi level are averaged over about 0.1 eV, so beside a steep edge they take in its tail.", "The rest of the states lies in shells that aren't named, such as most elements' outer s, or in no orbital, as between the atoms. Most metals' empty p shells aren't projected on, so their neighbours' counts and shares take in part of that weight.", "The d shell of Sc is wide enough to take in part of the neighbours' states, so its weight in the filled states and at the Fermi level can be too high.", "The remaining notes are on the crystal's structure and ground state.", "A crystal with this formula and space group has been made, but this one began from another, predicted structure, and needn't have the same arrangement of atoms.", "r²SCAN can give a metal moments that are too large, or that the real one lacks, and can choose the wrong order."], "structure": {"cell": {"a": 3.28, "c": 10.751}, "sites": [["Sc", "2a", 0, 0, 0], ["Sc", "2c", "1/3", "2/3", 0.25]], "relaxed_in": "r²SCAN", "starting_structure": "a calculated one from the Alexandria database"}, "values": {"filled_shells": {"Sc 3d": {"electrons_per_atom": 1.9, "centre_eV": -0.9, "lower_mark_eV": -2.0, "upper_mark_eV": -0.2}}, "states_at_the_fermi_level_per_eV_per_atom": 1.06, "mean_states_per_eV_per_atom_in_ranges_from_the_fermi_level": {"−1.5 to 0 eV": 1.19, "−0.3 to 0 eV": 1.2, "0 to 0.3 eV": 1.04, "0 to 1.5 eV": 1.67}, "shares_at_the_fermi_level_percent": {"Sc 3d": 87, "the rest": 13}, "states_at_the_fermi_level_per_eV_per_atom_of_its_element": {"Sc 3d": 0.92}}, "ground_state": {"method": "r²SCAN", "program": "our DFT code", "energy_above_hull_meV_per_atom": 34, "magnetic_order": "antiferromagnetic"}, "notes_on_the_results": {"notes": ["Within 1.5 eV of the Fermi level the density of states, per eV and atom and averaged over about 0.1 eV, is highest (2.64) at +0.95 eV. Within 1.5 eV of the Fermi level it is lowest (0.86) at the lower end of that range.", "The remaining notes are on the crystal's structure and ground state.", "Another structure of this formula, a measured one (COD 9011704) in space group P6_3/mmc too but with its atoms arranged differently, lies 34 meV per atom below the crystal."]}, "run_times": {"this_property": ["Our DFT code, r²SCAN single point with density of states (4 atoms, 576 k-points, 3,174-point k-mesh for the density of states, spin-polarised): 80 s on 4 vCPUs (AMD EPYC)."]}}